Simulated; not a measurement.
{"formula": "Cs2TlBiF6", "space_group": "Fm-3m", "property": "effective masses", "method": {"name": "r²SCAN without spin–orbit coupling or phonons, as the bare bands' conductivity masses, averaged over each edge's carriers at 300 K", "program": "The DFT code and BoltzTraP2 26.3.1", "known_error": "Without spin–orbit coupling, masses in compounds of Tl, Pb, Bi, Po or At can be far off, and in our tests on two lead chalcogenides were about four times the measured ones or more."}, "notes": ["The distance to the next band is the least at one k-point, among the states within 0.1 eV of the edge.", "Spin–orbit coupling on its heavy atoms can change the masses markedly.", "The remaining notes are on the crystal's structure and ground state.", "A real form can lie above another if it is made at high pressure or temperature. DFT can also misrank two forms, as r²SCAN puts rutile above anatase, and hcp Co above bcc.", "Without spin–orbit coupling, the gap in r²SCAN of a compound of Pb, Bi or Po can be far wider than the real one, as it is in PbTe and Bi₂Te₃.", "With spin–orbit coupling a gap in r²SCAN is usually too narrow, so it needn't be nearer the real one than the gap without."], "structure": {"cell": {"a": 9.79}, "sites": [["Cs", "8c", 0.25, 0.25, 0.25], ["Tl", "4a", 0, 0, 0], ["Bi", "4b", 0.5, 0.5, 0.5], ["F", "24e", 0.2698, 0, 0]], "relaxed_in": "r²SCAN", "starting_structure": "a measured one from the Crystallography Open Database"}, "values": {"electron_mass_mₑ": 0.59, "electron_density_of_states_mass_mₑ": 1.2, "effective_density_of_conduction_states_at_300_K_per_cm3": 3.5e+19, "conduction_bottom_at": "Γ", "distance_to_the_next_conduction_band_eV": 0.0, "hole_mass_mₑ": 0.42, "hole_density_of_states_mass_mₑ": 0.41, "effective_density_of_valence_states_at_300_K_per_cm3": 6.6e+18, "valence_top_at": "Γ", "distance_to_the_next_valence_band_eV": "over 3"}, "ground_state": {"method": "r²SCAN", "program": "dft", "energy_above_hull_meV_per_atom": 26, "magnetic_order": "none"}, "notes_on_the_results": {"notes": ["Three bands meet at the conduction bottom.", "Holes, whose edge lies at Γ: 0.42 mₑ in all directions. Their density-of-states mass, with all bands and valleys, is 0.41 mₑ. At the edge's own wavevector, the next band lies 3.60 eV lower. Among the states within 0.1 eV of the edge, that vertical distance falls to about 3.45 eV.", "The remaining notes are on the crystal's structure and ground state.", "Another structure of this formula, one from Alexandria in space group P2_1/c, lies 14 meV per atom below the crystal."]}, "run_times": {"this_property": ["r²SCAN single point with band energies, 4 runs (10 atoms, 4×4×4 k-mesh): from 7 s (bands at 16 k-points) to 16 s (bands at 73 k-points) on 4 vCPUs (AMD EPYC), summing to 46 s.", "r²SCAN single point with band energies, 2 runs (10 atoms, 4×4×4 k-mesh, bands at 320 k-points): 10 to 11 s each on 16 vCPUs (AMD EPYC).", "BoltzTraP2, band interpolation and Boltzmann transport (10 atoms, 4 bands, 166 irreducible k-points): 6 s on 4 vCPUs (Intel Xeon).", "Together these used 9.1 vCPU-minutes."]}}